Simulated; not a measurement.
{"formula": "MgGa2SiAs4", "space_group": "I-42m", "property": "surface energy and band edges", "of": {"face": "(1 0 2)", "termination": "MgGa2SiAs4, with MgGa2SiAs4 at 2.00 Å beneath it as cut"}, "method": {"name": "r²SCAN on a slab, with HSE06 for the band edges that are marked so", "program": "dft", "known_error": "In our tests on ten faces, ionisation energies were on average 0.4 eV off in HSE06 and 0.8 in r²SCAN, and up to 1.1 and 1.7 too low (MgO), and seven faces' affinities 0.3 and 0.4 eV off on average, and up to 0.9 and 1.2; the surface energy is untested."}, "notes": ["The band edges are the crystal's own, and leave out the face's states in the gap.", "The cut breaks 4.3 Ga–As (2.47 Å), 2.2 Mg–As (2.58 Å) and 2.2 Si–As (2.36 Å) bonds per nm², for the two new faces together.", "The slab is bare and stoichiometric. A learned potential (PET-OMat) chose its cut and starting positions, from which r²SCAN relaxed it, with its middle held. A reconstruction may have been missed.", "The remaining notes are on the crystal's structure and ground state.", "The gap in r²SCAN is typically 20 to 30% too narrow, by our tests."], "structure": {"cell": {"a": 5.769, "c": 11.111}, "sites": [["Mg", "2a", 0, 0, 0], ["Ga", "4d", 0, 0.5, 0.25], ["Si", "2b", 0, 0, 0.5], ["As", "8i", 0.2341, 0.2341, 0.3751]], "relaxed_in": "r²SCAN", "starting_structure": "a calculated one from the Alexandria database", "slab": {"atoms": 72, "thickness_A": 18.0, "surface_cell": {"a": 5.77, "b": 16.02, "gamma": 90.0}}}, "values": {"surface_energy_J_per_m2": 0.72, "ionisation_energy_eV": 5.3, "electron_affinity_eV": 4.11, "ionisation_energy_hse06_eV": 5.48, "electron_affinity_hse06_eV": 3.93, "gap_at_face_eV": 1.02, "empty_surface_states_below_conduction_bottom_eV": 0.17, "tensile_surface_stress_averaged_over_directions_N_per_m": 0.6, "outer_atoms_move_out_from_slab_middle_A": {"As": {"least": 0.14, "greatest": 0.32}, "Mg": -0.29, "Si": -0.52, "Ga": -0.5}}, "ground_state": {"method": "r²SCAN", "program": "dft", "energy_above_hull_meV_per_atom": 14, "magnetic_order": "none"}, "run_times": {"this_property": ["The learned potential PET-OMat, first guess at the structure, which DFT may not use (8 atoms): 9 s on 4 vCPUs (AMD EPYC).", "The learned potential PET-OMat, screening and relaxations of candidate slabs, 3 runs (at most 128 atoms): from 59 s (1 face) to 6.2 min (13 faces) on 16 vCPUs, summing to 8.2 min.", "r²SCAN relaxation in a fixed cell, 6 runs (cell with vacuum): from 12 s (32 atoms, 9 k-points, 2 steps) to 49 s (72 atoms, 3 k-points, 6 steps) on 16 vCPUs (AMD EPYC), summing to 2.7 min.", "r²SCAN single point, 4 runs (cell with vacuum): from 21 s (40 atoms, 9 k-points) to 75 s (48 atoms, 8 k-points) on 16 vCPUs (AMD EPYC), summing to 3.1 min.", "r²SCAN single point, 9 runs: from 7 s (8 atoms, 54 k-points) to 73 s (48 atoms, 3 k-points, cell with vacuum) on 4 vCPUs (AMD EPYC), summing to 4.8 min.", "r²SCAN single point with band energies, 3 runs (cell with vacuum): from 43 s (40 atoms, 9 k-points, bands at 13 k-points) to 2.9 min (72 atoms, 8 k-points, bands at 18 k-points) on 16 vCPUs (AMD EPYC), summing to 4.4 min.", "r²SCAN single point with band energies (8 atoms, 75 k-points, bands at 1 k-point): 8 s on 4 vCPUs (AMD EPYC).", "HSE06 single point with band energies (8 atoms, 75 k-points, bands at 2 k-points): 18 s on 16 vCPUs (AMD EPYC).", "HSE06 single point, 3 runs (cell with vacuum): from 3.5 min (24 atoms, 4 k-points) to 61 min (48 atoms, 3 k-points) on 16 vCPUs (AMD EPYC), summing to 69 min.", "Together these used 24 vCPU-hours.", "These runs were for 3 cuts of its faces together."]}}